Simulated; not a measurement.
{"formula": "TiVCu4Al2", "space_group": "P4/mmm", "property": "magnetocrystalline anisotropy and orbital moments", "method": {"name": "r²SCAN with spin–orbit coupling, in the projected form, by second variation, summed by tetrahedra", "program": "dft", "known_error": "On 20 ferromagnetic metals in our tests, given their measured structures and orders, it had the measured easy direction for 16 and the anisotropy constant within a factor of two for 10, but another order can reverse its sign. r²SCAN has no unique form for spins that can tilt. On 60 random magnets with small cells, in the DFT code but with smearing, older PAW data and coarser k-meshes, the spin–orbit part in its multicollinear form, which we trust less, differed from the projected form's by a median of 21%, and had the other sign for 6. In the projected form, second variation came within 10% of self-consistent runs for 56 of the 58 of those that had both."}, "notes": ["In the calculated order, spins are opposed in half of the V–V pairs at 4.22 Å and in all at 5.93 Å. The real crystal's pattern can be another.", "The anisotropy is for 0 K, and includes the dipolar energy. We haven't tested the orbital moments against measurements.", "The remaining notes are on the crystal's structure and ground state.", "r²SCAN can give a metal moments that are too large, or that the real one lacks, and can choose the wrong order."], "caution": "The crystal's structure or ground state is in some doubt; see the notes after the results.", "structure": {"cell": {"a": 4.223, "c": 5.935}, "sites": [["Ti", "1a", 0, 0, 0], ["V", "1d", 0.5, 0.5, 0.5], ["Cu", "4i", 0, 0.5, 0.2467], ["Al", "1b", 0, 0, 0.5], ["Al", "1c", 0.5, 0.5, 0]], "relaxed_in": "r²SCAN", "starting_structure": "a calculated one from the Open Quantum Materials Database"}, "values": {"anisotropy_constant_MJ_per_m3": 0.0022, "anisotropy_energy_meV_per_magnetic_atom": 0.0015, "easy_axis": "b", "hard_axis": "a", "direction_is_clear_of_the_k_point_error": false, "orbital_moments_μB": {"spins along b": {"V": -0.026}, "spins along c": {"V": -0.028}}}, "ground_state": {"method": "r²SCAN", "program": "dft", "energy_above_hull_meV_per_atom": 59, "magnetic_order": "antiferromagnetic"}, "notes_on_the_results": {"notes": ["Spin–orbit coupling is added to the collinear state by second variation. In r²SCAN the spin moments within atomic spheres are V ±2.00 μB.", "The easiest direction comes out as b. Spins along c cost 0.0015 meV per magnetic atom more, and along a, the hardest, 0.0425. The barrier between the first two is K = 0.0022 MJ/m³, to within about 0.0020 from the k-points and how they are summed. K is too near its error, so which direction is easier isn't settled. The order has less symmetry than the crystal, and this is for the domain whose spins are reversed by the shortest step along b and kept by that along a.", "In meV per magnetic atom, the energy along c less that along b is made of +0.0092 from spin–orbit coupling in second variation with smearing, +0.0009 from removing the smearing and −0.0086 from the dipolar fields between the atoms (without a sample's shape). Half the change in each element's spin–orbit energy is Ti −0.0104, V +0.0083, Cu +0.0115, Al −0.0005. That splits what two elements cause together equally between them, and would add up to the first part if second order were exact.", "Orbital moments are means over a site's atoms, projected on orthogonalised (Löwdin) atomic orbitals, in second variation, and positive where parallel to the atom's spin.", "The dipolar part is summed over the spin density of the run without spin–orbit coupling. It leaves out each atom's field on itself, taking an atom to be all the points that lie nearest to it. With touching spheres as the atoms, it would be −0.0082 meV per magnetic atom, in place of −0.0086.", "In its projected form, r²SCAN sees the spin density only along the direction that is being tested, so a tilt of the spins away from that direction has no exchange field.", "The finest k-mesh has 1,800 points. The directions' energies are summed on it by tetrahedra, which have no smearing but converge more slowly with the k-mesh. The density, the spin and orbital moments and the elements' shares have a Gaussian smearing of 0.1 eV. The PAW data and the cutoff, of 495 eV, are the defaults of the DFT code.", "The remaining notes are on the crystal's structure and ground state.", "In its magnetic order, a distortion strains the crystal by up to 0.4%, which is averaged out in the structure that is given."]}, "run_times": {"this_property": ["r²SCAN single point (16 atoms, 225 k-points, spin-polarised): 38 s on 8 vCPUs (Intel Xeon).", "NumPy and SciPy, dipolar sum over the spin density: 10 s on 8 vCPUs (Intel Xeon).", "r²SCAN single point with force-theorem magnetic anisotropy, continued from the converged state (16 atoms, 225 k-points, 1,800-point k-mesh for the non-self-consistent bands, spin-polarised): 19 min on 8 vCPUs (Intel Xeon).", "Together these used 2.7 vCPU-hours."]}}